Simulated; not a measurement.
{"formula": "ZnWO4", "space_group": "C2/c", "property": "large polarons", "method": {"name": "r²SCAN+rVV10, by Fröhlich's model and Feynman's solution of it, from the band masses, the Born charges and the vibrations at Γ, with the response to a field in r²SCAN", "program": "dft", "known_error": "In our tests on six simple semiconductors and halides, the electrons' coupling lay within 20% of the value that follows from measurements in five (listed by Devreese, arXiv:cond-mat/0004497) and was half of it in CuCl (whose measured phonon we took from memory), and holes, edges of d or f bands and compounds of Pb, Bi or Po weren't tested."}, "notes": ["Spin–orbit coupling is left out. Where an edge is made of the levels of W, other than s levels, it can change that carrier's mass severalfold, and the other values change with the mass.", "Masses are in electron masses, at the polar phonons' energy from each band edge, and α is the Fröhlich coupling. The model leaves out short-range forces, which can trap a carrier whatever its α.", "Here k is in the reciprocal vectors of the cell that is given.", "The remaining notes are on the crystal's structure and ground state.", "In a wide-gap oxide of Ti, V, Nb, Ta, Mo or W, the gap in r²SCAN+rVV10 is typically 0 to 15% below the measured edge of absorption, by our tests."], "caution": "The crystal's structure or ground state is in some doubt; see the notes after the results.", "structure": {"cell": {"a": 6.424, "b": 12.383, "c": 4.757, "beta": 131.7}, "sites": [["Zn", "4e", 0, 0.119, 0.25], ["W", "4e", 0, 0.5914, 0.25], ["O", "8f", 0.2251, 0.4551, 0.2557], ["O", "8f", 0.2282, 0.3222, 0.7672]], "relaxed_in": "r²SCAN+rVV10", "starting_structure": "a calculated one from the Alexandria database"}, "values": {"electron_frohlich_coupling": 4.55, "electron_polaron_binding_meV": 291, "electron_polaron_mass_m_e": null, "hole_frohlich_coupling": 2.97, "hole_polaron_binding_meV": 185, "hole_polaron_mass_m_e": 3.0, "mean_longitudinal_polar_phonon_meV": 60}, "ground_state": {"method": "r²SCAN+rVV10", "program": "dft", "energy_above_hull_meV_per_atom": 67, "magnetic_order": "none"}, "notes_on_the_results": {"notes": ["ε∞ is 4.29 and ε₀ is 13.5, and 1/ε∞ − 1/ε₀, as a mean over directions, is 0.154. The longitudinal polar modes that screen most lie between 28 and 114 meV. One mean stands for them only roughly.", "Electrons, at Γ: the conductivity mass is 3.0, and α uses ⟨√m⟩² = 3.5. Summed over the polar modes, α is 4.55, and with a mean phonon of 60 meV the length √(ħ/2mω) is 4.2 Å. The polaron is bound by 291 meV, and its mass is 10. So heavy a carrier, with so short a length, may really be a small polaron, which this model doesn't describe. The band is no ellipsoid, and by a rough estimate its warping could change the polaron's mass by over a fifth. So the polaron's mass counts as no value.", "Holes, at a point near k = (0.55, 0.99, −0.36): the conductivity mass is 1.5, and α uses ⟨√m⟩² = 1.5. Summed over the polar modes, α is 2.97, and with a mean phonon of 60 meV the length √(ħ/2mω) is 6.5 Å. The polaron is bound by 185 meV, and its mass is 3.0. With the band's anisotropy, the coupling adds to the polaron's mass, to first order, as α = 3.37 would in a round band. By direction and band, the masses run from about 0.83 to 4.0 or more, so one mass stands for them only roughly.", "Each band within 0.12 eV of an edge is calculated out to 0.4 Å⁻¹ from it, and interpolated smoothly between the calculated directions. The conductivity mass is from the carriers' mean squared speed in those bands, by Boltzmann's weights. Their kT is set to two fifths of the phonons' energy, so that a parabolic band's current would be carried at that energy.", "For the coupling and the range of masses, a band is taken as a parabola in each direction, which understates α and the polaron's mass where it flattens further out. Where it doesn't reach the phonons' energy, the parabola is fitted where it comes nearest to that, and is rough. In the coupling, a split-off band counts by its Boltzmann factor at 300 K, or is left out if it's over 0.04 eV away and flat in some direction. A polaron's mass is the conductivity mass times the factor that Feynman's whole solution gives for the ellipsoid that best fits its band.", "The remaining notes are on the crystal's structure and ground state.", "The crystal lies 67 meV per atom above another structure of this formula, a measured one (COD 1520641) in space group P2/c."]}, "run_times": {"this_property": ["r²SCAN+rVV10 finite-difference Γ-point phonons with their ground state (12 atoms, 75 k-points): 53 s on 16 vCPUs (AMD EPYC).", "r²SCAN DFPT permittivity and Born charges with their ground state (12 atoms, 75 k-points, further k-points of its own for the field's response): 10 s on 16 vCPUs (AMD EPYC).", "r²SCAN+rVV10 single point with band energies, 2 runs (12 atoms, 75 k-points): 7 s (bands at 105 k-points) and 14 s (bands at 393 k-points) on 16 vCPUs (AMD EPYC).", "r²SCAN+rVV10 single point with band energies (12 atoms, 75 k-points, bands at 1 k-point): 8 s on 4 vCPUs (AMD EPYC).", "Together these used 23 vCPU-minutes."]}}